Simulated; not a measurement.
{"material": "In₀.₅₆₂₅Al₀.₄₃₇₅As/Zn₀.₅₆₂₅Cd₀.₄₃₇₅Se on InP(110)", "family": "junctions between semiconductors of different families", "design": {"substrate": "InP", "face": "110", "first": "In0.5625Al0.4375As", "second": "Zn0.5625Cd0.4375Se"}, "junction": "In₀.₅₆₂₅Al₀.₄₃₇₅As/Zn₀.₅₆₂₅Cd₀.₄₃₇₅Se on InP(110)", "substrate": "InP", "face": "110", "method": "VASP. Each layer is strained to the substrate's lattice and relaxed in r²SCAN+rVV10. Its band edges are HSE06's, plus the shift that spin–orbit coupling gives the valence edge in r²SCAN. A superlattice of the two, relaxed in r²SCAN, lines them up. An alloy's conduction edge is the centre of its lowest unfolded valley. Its valence edge comes from the centre of its cell's three top levels, split again by the standard three-band formula, with its parents' calculated splitting under this strain and the cell's own strength of spin–orbit coupling.", "check_against_measurements": {"summary": "Against 14 measured junctions between families, the barrier for holes missed by 0.38 eV on average and by up to 0.75. Ten have germanium or its tin alloy as one side, six of them from one laboratory, and all ten steps came out too large in size. Only two join a III–V to a II–VI, and both came out about 0.2 eV too small. The other two, with silicon and copper chloride, came out 0.6 eV too small, and silicon-rich layers were left out of these rules after that was seen. Ten were measured on (001), where the offset depends on the interface's make-up, and all were calculated on (110). Barriers for electrons missed by 0.34 on average, their changes were no better than predicting none, and the gaps weren't scored.", "properties": {"barrier for holes": {"bar": "missed, with values 0.38 eV off on average against a bar of 0.34, though its error in a change is 0.17 where predicting no change has 0.49", "least_change_taken_as_resolved": "0.65 eV"}}, "failed": {"barrier for electrons": "an error in a change of 0.34 eV, against a bar of 0.17 and 0.33 for predicting no change"}}, "limits": "The atoms are at rest and the interfaces abrupt. Each layer is taken as coherent and uniform, whether or not it could be grown so. This method's gaps are mostly too small, by up to about 0.3 eV in cubic III–V compounds, 0.5 in cubic II–VI ones and 0.9 in ZnO, so it can close a narrow gap that is really open. Real interfaces between families mix and dope each other, which is left out. Against the centre of the top levels in cells of 256 atoms, in r²SCAN without spin–orbit coupling, an alloy's valence edge was mostly within 0.04 eV, but up to 0.12 too low in alloys of very unlike anions, whose highest, partly localised level lay up to 0.18 above it. The small cell also mixes the valleys, so the conduction edge can lie 0.3 eV above the cell's lowest level, and is then uncertain by about 0.1.", "definition": "A barrier is the step in energy that a carrier meets in passing from the first layer into the second, as the mean of the superlattice's two interfaces. For electrons it is the second layer's conduction edge less the first's, and for holes the first layer's valence edge less the second's.", "barriers_eV": {"HSE06": {"electrons": -0.274, "holes": 0.738}, "HSE06 with spin–orbit coupling": {"electrons": -0.274, "holes": 0.734}}, "alignment_as_calculated": "of type II, with electrons in the second layer and holes in the first, whose edges lie 1.03 eV apart, though its smaller barrier is near enough to zero for the method's error to change the type", "first_layer": {"material": "In0.5625Al0.4375As", "cell": "one special quasirandom structure of 32 atoms", "unstrained_a_by_Vegards_law_A": 5.902, "mean_strain_in_plane_percent": -0.29, "strain_along_growth_axis_percent": -0.04, "mean_tensile_stress_in_plane_GPa": -0.3, "mean_bond_lengths_A": {"Al–As": 2.467, "In–As": 2.62}, "band_gap_eV": {"HSE06": 1.397, "HSE06 with spin–orbit coupling": 1.299}, "HSE06_valleys_above_conduction_edge_eV": {"Γ": [0.0], "X": [0.71, 0.72, 0.59], "L": [0.66, 0.67, 0.65, 0.65], "Δ": [0.79, 0.79, 0.68]}, "splitting_of_top_two_valence_bands_from_its_parents_under_this_strain_eV": 0.023, "small_cells_own_highest_level_above_the_valence_edge_eV": 0.017, "structure_before_relaxing": {"cell_A": [[8.323, 0.0, 0.0], [0.0, 11.77, 0.0], [0.0, 0.0, 8.361]], "symbols": ["In", "As", "In", "As", "In", "As", "Al", "As", "In", "As", "In", "As", "In", "As", "In", "As", "In", "As", "Al", "As", "Al", "As", "Al", "As", "Al", "As", "In", "As", "Al", "As", "Al", "As"], "positions_A": [[0.0, 0.0, 1.045], [0.0, 1.471, 3.135], [2.081, 2.942, 3.135], [2.081, 4.414, 1.045], [0.0, 0.0, 5.226], [0.0, 1.471, 7.316], [2.081, 2.942, 7.316], [2.081, 4.414, 5.226], [0.0, 5.885, 1.045], [0.0, 7.356, 3.135], [2.081, 8.828, 3.135], [2.081, 10.299, 1.045], [0.0, 5.885, 5.226], [0.0, 7.356, 7.316], [2.081, 8.828, 7.316], [2.081, 10.299, 5.226], [4.161, 0.0, 1.045], [4.161, 1.471, 3.135], [6.242, 2.942, 3.135], [6.242, 4.414, 1.045], [4.161, 0.0, 5.226], [4.161, 1.471, 7.316], [6.242, 2.942, 7.316], [6.242, 4.414, 5.226], [4.161, 5.885, 1.045], [4.161, 7.356, 3.135], [6.242, 8.828, 3.135], [6.242, 10.299, 1.045], [4.161, 5.885, 5.226], [4.161, 7.356, 7.316], [6.242, 8.828, 7.316], [6.242, 10.299, 5.226]]}, "structure_after_relaxing": {"cell_A": [[8.323, 0.0, 0.0], [0.0, 11.77, 0.0], [0.0, 0.0, 8.343]], "symbols": ["In", "As", "In", "As", "In", "As", "Al", "As", "In", "As", "In", "As", "In", "As", "In", "As", "In", "As", "Al", "As", "Al", "As", "Al", "As", "Al", "As", "In", "As", "Al", "As", "Al", "As"], "positions_A": [[-0.042, 0.061, 1.005], [-0.106, 1.588, 3.129], [2.132, 2.971, 3.144], [2.187, 4.411, 0.933], [-0.037, 0.055, 5.251], [0.0, 1.701, 7.298], [2.129, 2.975, 7.284], [2.178, 4.438, 5.325], [-0.038, 5.828, 1.003], [0.004, 7.328, 3.135], [2.144, 8.802, 3.153], [2.085, 10.326, 1.046], [-0.036, 5.832, 5.25], [-0.102, 7.444, 7.288], [2.141, 8.802, 7.281], [2.187, 10.415, 5.217], [4.195, 0.058, 1.008], [4.275, 1.447, 3.228], [6.193, 2.963, 3.144], [6.127, 4.298, 1.042], [4.194, 0.048, 5.249], [4.163, 1.561, 7.199], [6.195, 2.969, 7.284], [6.14, 4.324, 5.215], [4.194, 5.827, 1.011], [4.165, 7.125, 3.13], [6.185, 8.802, 3.151], [6.227, 10.209, 0.936], [4.195, 5.831, 5.246], [4.277, 7.24, 7.299], [6.191, 8.801, 7.284], [6.128, 10.299, 5.328]]}}, "second_layer": {"material": "Zn0.5625Cd0.4375Se", "cell": "one special quasirandom structure of 32 atoms", "unstrained_a_by_Vegards_law_A": 5.852, "mean_strain_in_plane_percent": 0.56, "strain_along_growth_axis_percent": -0.71, "mean_tensile_stress_in_plane_GPa": 0.6, "mean_bond_lengths_A": {"Cd–Se": 2.637, "Zn–Se": 2.467}, "band_gap_eV": {"HSE06": 1.862, "HSE06 with spin–orbit coupling": 1.759}, "HSE06_valleys_above_conduction_edge_eV": {"Γ": [0.0], "L": [1.52, 1.51, 1.6, 1.6], "X": [1.99, 1.99, 1.89], "Δ": [2.11, 2.11, 2.06]}, "splitting_of_top_two_valence_bands_from_its_parents_under_this_strain_eV": 0.038, "small_cells_own_highest_level_above_the_valence_edge_eV": 0.019, "structure_before_relaxing": {"cell_A": [[8.323, 0.0, 0.0], [0.0, 11.77, 0.0], [0.0, 0.0, 8.248]], "symbols": ["Zn", "Se", "Zn", "Se", "Zn", "Se", "Cd", "Se", "Zn", "Se", "Zn", "Se", "Zn", "Se", "Zn", "Se", "Zn", "Se", "Cd", "Se", "Cd", "Se", "Cd", "Se", "Cd", "Se", "Zn", "Se", "Cd", "Se", "Cd", "Se"], "positions_A": [[0.0, 0.0, 1.031], [0.0, 1.471, 3.093], [2.081, 2.942, 3.093], [2.081, 4.414, 1.031], [0.0, 0.0, 5.155], [0.0, 1.471, 7.217], [2.081, 2.942, 7.217], [2.081, 4.414, 5.155], [0.0, 5.885, 1.031], [0.0, 7.356, 3.093], [2.081, 8.828, 3.093], [2.081, 10.299, 1.031], [0.0, 5.885, 5.155], [0.0, 7.356, 7.217], [2.081, 8.828, 7.217], [2.081, 10.299, 5.155], [4.161, 0.0, 1.031], [4.161, 1.471, 3.093], [6.242, 2.942, 3.093], [6.242, 4.414, 1.031], [4.161, 0.0, 5.155], [4.161, 1.471, 7.217], [6.242, 2.942, 7.217], [6.242, 4.414, 5.155], [4.161, 5.885, 1.031], [4.161, 7.356, 3.093], [6.242, 8.828, 3.093], [6.242, 10.299, 1.031], [4.161, 5.885, 5.155], [4.161, 7.356, 7.217], [6.242, 8.828, 7.217], [6.242, 10.299, 5.155]]}, "structure_after_relaxing": {"cell_A": [[8.323, 0.0, 0.0], [0.0, 11.77, 0.0], [0.0, 0.0, 8.217]], "symbols": ["Zn", "Se", "Zn", "Se", "Zn", "Se", "Cd", "Se", "Zn", "Se", "Zn", "Se", "Zn", "Se", "Zn", "Se", "Zn", "Se", "Cd", "Se", "Cd", "Se", "Cd", "Se", "Cd", "Se", "Zn", "Se", "Cd", "Se", "Cd", "Se"], "positions_A": [[0.034, -0.07, 1.062], [0.116, 1.345, 3.085], [2.011, 2.906, 3.059], [1.954, 4.42, 1.138], [0.037, -0.077, 5.101], [0.009, 1.22, 7.186], [2.031, 2.909, 7.196], [1.966, 4.399, 5.014], [0.032, 5.944, 1.062], [0.014, 7.398, 3.065], [2.032, 8.855, 3.056], [2.065, 10.281, 1.031], [0.036, 5.944, 5.096], [0.124, 7.272, 7.199], [2.013, 8.851, 7.219], [1.955, 10.176, 5.137], [4.121, -0.06, 1.066], [4.036, 1.5, 2.977], [6.293, 2.886, 3.072], [6.351, 4.552, 1.033], [4.116, -0.084, 5.091], [4.168, 1.366, 7.292], [6.309, 2.902, 7.205], [6.35, 4.532, 5.135], [4.112, 5.935, 1.077], [4.175, 7.632, 3.082], [6.322, 8.86, 3.056], [6.25, 10.405, 1.147], [4.116, 5.934, 5.09], [4.045, 7.504, 7.193], [6.315, 8.847, 7.226], [6.36, 10.299, 5.026]]}}, "superlattice_before_relaxing": {"cell_A": [[8.323, 0.0, 0.0], [0.0, 11.77, 0.0], [0.0, 0.0, 33.121]], "symbols": ["In", "As", "In", "As", "In", "As", "Al", "As", "In", "As", "In", "As", "In", "As", "In", "As", "In", "As", "Al", "As", "Al", "As", "Al", "As", "Al", "As", "In", "As", "Al", "As", "Al", "As", "In", "As", "In", "As", "In", "As", "Al", "As", "In", "As", "In", "As", "In", "As", "In", "As", "In", "As", "Al", "As", "Al", "As", "Al", "As", "Al", "As", "In", "As", "Al", "As", "Al", "As", "Zn", "Se", "Zn", "Se", "Zn", "Se", "Cd", "Se", "Zn", "Se", "Zn", "Se", "Zn", "Se", "Zn", "Se", "Zn", "Se", "Cd", "Se", "Cd", "Se", "Cd", "Se", "Cd", "Se", "Zn", "Se", "Cd", "Se", "Cd", "Se", "Zn", "Se", "Zn", "Se", "Zn", "Se", "Cd", "Se", "Zn", "Se", "Zn", "Se", "Zn", "Se", "Zn", "Se", "Zn", "Se", "Cd", "Se", "Cd", "Se", "Cd", "Se", "Cd", "Se", "Zn", "Se", "Cd", "Se", "Cd", "Se"], "positions_A": [[8.281, 0.061, 1.005], [8.217, 1.588, 3.129], [2.132, 2.971, 3.144], [2.187, 4.411, 0.933], [8.285, 0.055, 5.251], [0.0, 1.701, 7.298], [2.129, 2.975, 7.284], [2.178, 4.438, 5.325], [8.285, 5.828, 1.003], [0.004, 7.328, 3.135], [2.144, 8.802, 3.153], [2.085, 10.326, 1.046], [8.286, 5.832, 5.25], [8.22, 7.444, 7.288], [2.141, 8.802, 7.281], [2.187, 10.415, 5.217], [4.195, 0.058, 1.008], [4.275, 1.447, 3.228], [6.193, 2.963, 3.144], [6.127, 4.298, 1.042], [4.194, 0.048, 5.249], [4.163, 1.561, 7.199], [6.195, 2.969, 7.284], [6.14, 4.324, 5.215], [4.194, 5.827, 1.011], [4.165, 7.125, 3.13], [6.185, 8.802, 3.151], [6.227, 10.209, 0.936], [4.195, 5.831, 5.246], [4.277, 7.24, 7.299], [6.191, 8.801, 7.284], [6.128, 10.299, 5.328], [8.281, 0.061, 9.348], [8.217, 1.588, 11.472], [2.132, 2.971, 11.487], [2.187, 4.411, 9.276], [8.285, 0.055, 13.594], [0.0, 1.701, 15.641], [2.129, 2.975, 15.628], [2.178, 4.438, 13.669], [8.285, 5.828, 9.347], [0.004, 7.328, 11.479], [2.144, 8.802, 11.496], [2.085, 10.326, 9.389], [8.286, 5.832, 13.593], [8.22, 7.444, 15.631], [2.141, 8.802, 15.624], [2.187, 10.415, 13.56], [4.195, 0.058, 9.351], [4.275, 1.447, 11.572], [6.193, 2.963, 11.488], [6.127, 4.298, 9.385], [4.194, 0.048, 13.593], [4.163, 1.561, 15.543], [6.195, 2.969, 15.628], [6.14, 4.324, 13.558], [4.194, 5.827, 9.354], [4.165, 7.125, 11.473], [6.185, 8.802, 11.495], [6.227, 10.209, 9.28], [4.195, 5.831, 13.589], [4.277, 7.24, 15.642], [6.191, 8.801, 15.627], [6.128, 10.299, 13.672], [0.034, 11.7, 17.749], [0.116, 1.345, 19.771], [2.011, 2.906, 19.746], [1.954, 4.42, 17.825], [0.037, 11.693, 21.787], [0.009, 1.22, 23.873], [2.031, 2.909, 23.883], [1.966, 4.399, 21.701], [0.032, 5.944, 17.749], [0.014, 7.398, 19.752], [2.032, 8.855, 19.743], [2.065, 10.281, 17.718], [0.036, 5.944, 21.783], [0.124, 7.272, 23.886], [2.013, 8.851, 23.906], [1.955, 10.176, 21.824], [4.121, 11.71, 17.752], [4.036, 1.5, 19.663], [6.293, 2.886, 19.759], [6.351, 4.552, 17.72], [4.116, 11.686, 21.778], [4.168, 1.366, 23.979], [6.309, 2.902, 23.892], [6.35, 4.532, 21.822], [4.112, 5.935, 17.764], [4.175, 7.632, 19.769], [6.322, 8.86, 19.743], [6.25, 10.405, 17.834], [4.116, 5.934, 21.776], [4.045, 7.504, 23.879], [6.315, 8.847, 23.913], [6.36, 10.299, 21.713], [0.034, 11.7, 25.966], [0.116, 1.345, 27.988], [2.011, 2.906, 27.963], [1.954, 4.42, 26.042], [0.037, 11.693, 30.004], [0.009, 1.22, 32.09], [2.031, 2.909, 32.1], [1.966, 4.399, 29.918], [0.032, 5.944, 25.966], [0.014, 7.398, 27.969], [2.032, 8.855, 27.96], [2.065, 10.281, 25.935], [0.036, 5.944, 30.0], [0.124, 7.272, 32.103], [2.013, 8.851, 32.123], [1.955, 10.176, 30.041], [4.121, 11.71, 25.97], [4.036, 1.5, 27.88], [6.293, 2.886, 27.976], [6.351, 4.552, 25.937], [4.116, 11.686, 29.995], [4.168, 1.366, 32.196], [6.309, 2.902, 32.109], [6.35, 4.532, 30.039], [4.112, 5.935, 25.981], [4.175, 7.632, 27.986], [6.322, 8.86, 27.96], [6.25, 10.405, 26.051], [4.116, 5.934, 29.993], [4.045, 7.504, 32.097], [6.315, 8.847, 32.13], [6.36, 10.299, 29.93]]}, "superlattice_after_relaxing": {"cell_A": [[8.323, 0.0, 0.0], [0.0, 11.77, 0.0], [0.0, 0.0, 33.121]], "symbols": ["In", "As", "In", "As", "In", "As", "Al", "As", "In", "As", "In", "As", "In", "As", "In", "As", "In", "As", "Al", "As", "Al", "As", "Al", "As", "Al", "As", "In", "As", "Al", "As", "Al", "As", "In", "As", "In", "As", "In", "As", "Al", "As", "In", "As", "In", "As", "In", "As", "In", "As", "In", "As", "Al", "As", "Al", "As", "Al", "As", "Al", "As", "In", "As", "Al", "As", "Al", "As", "Zn", "Se", "Zn", "Se", "Zn", "Se", "Cd", "Se", "Zn", "Se", "Zn", "Se", "Zn", "Se", "Zn", "Se", "Zn", "Se", "Cd", "Se", "Cd", "Se", "Cd", "Se", "Cd", "Se", "Zn", "Se", "Cd", "Se", "Cd", "Se", "Zn", "Se", "Zn", "Se", "Zn", "Se", "Cd", "Se", "Zn", "Se", "Zn", "Se", "Zn", "Se", "Zn", "Se", "Zn", "Se", "Cd", "Se", "Cd", "Se", "Cd", "Se", "Cd", "Se", "Zn", "Se", "Cd", "Se", "Cd", "Se"], "positions_A": [[8.321, 0.002, 1.116], [8.225, 1.669, 3.133], [2.138, 3.043, 3.252], [2.186, 4.473, 1.071], [8.279, 0.142, 5.278], [-0.002, 1.763, 7.346], [2.121, 3.042, 7.371], [2.172, 4.51, 5.423], [8.319, 5.861, 1.148], [0.001, 7.452, 3.198], [2.149, 8.908, 3.164], [2.076, 10.234, 0.921], [8.279, 5.903, 5.289], [8.218, 7.511, 7.34], [2.134, 8.877, 7.306], [2.181, 10.504, 5.244], [4.151, 0.002, 1.119], [4.266, 1.504, 3.27], [6.186, 3.04, 3.215], [6.119, 4.452, 1.206], [4.188, 0.132, 5.315], [4.159, 1.634, 7.271], [6.198, 3.035, 7.356], [6.137, 4.381, 5.292], [4.145, 5.896, 1.178], [4.15, 7.222, 3.247], [6.167, 8.893, 3.268], [6.234, 10.263, 1.062], [4.192, 5.895, 5.325], [4.278, 7.324, 7.348], [6.197, 8.88, 7.365], [6.123, 10.393, 5.428], [8.284, 0.124, 9.402], [8.226, 1.682, 11.507], [2.142, 3.057, 11.573], [2.187, 4.483, 9.353], [8.29, 0.154, 13.623], [0.005, 1.62, 15.785], [2.097, 2.937, 15.689], [2.182, 4.49, 13.787], [8.29, 5.906, 9.415], [0.01, 7.379, 11.573], [2.148, 8.862, 11.547], [2.085, 10.383, 9.433], [8.285, 5.901, 13.713], [8.222, 7.479, 15.794], [2.101, 8.866, 15.585], [2.186, 10.526, 13.58], [4.191, 0.123, 9.422], [4.282, 1.526, 11.635], [6.199, 3.043, 11.524], [6.129, 4.38, 9.433], [4.206, 0.144, 13.673], [4.168, 1.549, 15.7], [6.237, 2.932, 15.619], [6.148, 4.369, 13.608], [4.191, 5.899, 9.379], [4.165, 7.178, 11.484], [6.189, 8.853, 11.572], [6.228, 10.274, 9.366], [4.201, 5.894, 13.591], [4.288, 7.44, 15.487], [6.236, 8.909, 15.658], [6.152, 10.397, 13.713], [0.022, 11.791, 17.628], [0.103, 1.272, 19.771], [2.004, 2.825, 19.683], [1.972, 4.334, 17.705], [0.034, 11.599, 21.759], [-0.002, 1.145, 23.826], [2.027, 2.834, 23.792], [1.962, 4.341, 21.614], [0.007, 5.917, 17.641], [0.01, 7.312, 19.702], [2.03, 8.789, 19.707], [2.084, 10.364, 17.791], [0.033, 5.886, 21.726], [0.118, 7.199, 23.829], [2.022, 8.759, 23.872], [1.956, 10.085, 21.796], [4.138, 11.808, 17.612], [4.044, 1.448, 19.64], [6.296, 2.817, 19.701], [6.341, 4.396, 17.569], [4.111, 11.602, 21.723], [4.166, 1.296, 23.911], [6.301, 2.843, 23.823], [6.346, 4.476, 21.745], [4.136, 5.914, 17.564], [4.165, 7.537, 19.657], [6.313, 8.781, 19.63], [6.239, 10.332, 17.668], [4.111, 5.881, 21.704], [4.047, 7.405, 23.842], [6.304, 8.768, 23.824], [6.352, 10.211, 21.607], [0.03, 11.606, 25.907], [0.116, 1.249, 27.924], [2.01, 2.816, 27.877], [1.952, 4.339, 25.959], [0.046, 11.596, 29.941], [-0.005, 1.301, 31.918], [2.042, 2.982, 32.081], [1.966, 4.34, 29.802], [0.03, 5.867, 25.903], [0.013, 7.346, 27.876], [2.043, 8.788, 27.912], [2.073, 10.203, 25.882], [0.038, 5.863, 29.862], [0.124, 7.202, 31.948], [2.044, 8.753, 32.12], [1.975, 10.068, 30.008], [4.122, 11.642, 25.903], [4.038, 1.418, 27.812], [6.295, 2.801, 27.941], [6.351, 4.466, 25.891], [4.119, 11.594, 29.917], [4.173, 1.417, 32.015], [6.291, 2.997, 32.191], [6.358, 4.467, 29.987], [4.114, 5.858, 25.971], [4.174, 7.543, 27.998], [6.312, 8.793, 27.894], [6.239, 10.318, 25.971], [4.119, 5.845, 30.02], [4.069, 7.276, 32.274], [6.304, 8.757, 32.095], [6.358, 10.202, 29.879]]}, "run_times": ["r²SCAN+rVV10 relaxation of a strained layer in VASP, 2 runs (32 atoms): 1,722 to 1,810 s each on 16 vCPUs (Intel Xeon).", "r²SCAN and HSE06 levels of a strained layer in VASP, 2 runs (32 atoms): 1,414 to 2,890 s each on 16 vCPUs (AMD EPYC).", "r²SCAN levels of a strained layer, without and with spin–orbit coupling, in VASP, 2 runs (32 atoms): 425 to 626 s each on 16 vCPUs (AMD EPYC, Intel Xeon).", "r²SCAN relaxation of the superlattice in VASP (128 atoms): 3,399 s on 60 vCPUs (AMD EPYC)."]}